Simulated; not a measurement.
{"formula": "BaCa5Te6", "space_group": "C2/m", "property": "point defect", "of": {"defect": "Ba vacancy"}, "method": {"name": "r²SCAN+rVV10 supercell at one k-point, searched from several starting structures in PBEsol, corrected for its size, and set against HSE06's band edges", "program": "VASP 6.6.1, with our DFT code for the band edges and the permittivity, and pydefect 0.10.1 for the correction", "known_error": "This sort of defect wasn't checked systematically, but donors' levels deeper than 0.1 eV were 0.4 eV from measured ones on average, and anion vacancies' 0.6 eV, and localised holes were up to 0.8 eV too deep; formation energies were 0.5 eV off for Schottky and Frenkel pairs, nearly all in halides, and a like calculation of neutral oxygen vacancies was 0.8 eV off."}, "notes": ["Charges from +4 to −2 were calculated, in a supercell of 48 atoms whose images lie 12.1 Å apart. There, at one mean-value k-point, away from Γ, VASP relaxed 33 defect structures with PBEsol, and then, with r²SCAN+rVV10, the best at each charge that the defect held. A relaxation stops, often at its first step in the second functional, once it is predicted to gain under 4 meV more in the first or 8 meV in the second, and that gain is counted. One that runs out of steps may have up to 50 meV left. The size correction (after Kumagai and Oba) uses a static permittivity of 11.7 to 12.0 by axis.", "At a charge of 0 or above, the vacancy's holes can bond the anions around it in many ways. So further starting structures brought those anions together, or moved one towards the empty site. The most promising new structures, if any, were also relaxed in r²SCAN+rVV10, and count where it finds them clearly lower. A still lower one isn't ruled out.", "The remaining notes are on the crystal's structure and ground state.", "The gap in r²SCAN+rVV10 is typically 20 to 30% too narrow, by our tests.", "With spin–orbit coupling a gap in r²SCAN+rVV10 is usually too narrow, so it needn't be nearer the real one than the gap without."], "caution": "Some of these results are doubtful; see the notes after them.", "values": {"host_band_gap_eV": 2.26, "stable_charges": null, "transition_levels": [{"charges": "0/-1", "above_valence_band_eV": null, "below_conduction_band_eV": null}, {"charges": "-1/-2", "above_valence_band_eV": 0.49, "below_conduction_band_eV": 1.77}], "formation_energy_with_fermi_level_at_valence_band_top_eV": {"+2": 1.46, "0": null, "-1": 2.37, "-2": 2.86}, "formation_energy_with_fermi_level_in_mid_gap_eV": 0.6, "growth_for_these_energies": {"favours_the_defect": "most", "chemical_potentials_from_elements_at_0_K_eV": {"Ba": -4.16}, "in_equilibrium_with": ["the phases into which the crystal would decompose, in its place", "solid BaTe from the Materials Project", "solid BaTe₂ from the Materials Project"]}, "opposite_growth": {"chemical_potentials_from_elements_at_0_K_eV": {"Ba": -0.37}, "in_equilibrium_with": ["the phases into which the crystal would decompose, in its place", "elemental Ca", "solid BaTe from the Materials Project", "solid CaTe from the Materials Project"], "adds_to_formation_energy_eV": 3.78}, "unpaired_electrons": {"-1": 1, "-2": 0}}, "structure": {"cell": {"a": 7.926, "b": 13.724, "c": 7.918, "beta": 109.57}, "sites": [["Ba", "2a", 0, 0, 0], ["Ca", "2d", 0, 0.5, 0.5], ["Ca", "4g", 0, 0.3323, 0], ["Ca", "4h", 0, 0.1632, 0.5], ["Te", "4i", 0.2622, 0, 0.7416], ["Te", "8j", 0.2391, 0.3257, 0.7414]], "relaxed_in": "r²SCAN+rVV10", "starting_structure": "a calculated one from the Alexandria database"}, "ground_state": {"method": "r²SCAN+rVV10", "program": "our DFT code", "energy_above_hull_meV_per_atom": 25, "magnetic_order": "none"}, "notes_on_the_results": {"notes": ["Aligned by the mean electrostatic potential, HSE06's valence-band top lies 0.24 eV below r²SCAN+rVV10's, and its conduction-band bottom 0.18 eV above r²SCAN+rVV10's, whose gap is 1.84 eV with the supercell's settings. These values leave out spin–orbit coupling, which narrows the ground state's gap by 0.26 eV. Unless it is said below, a deep level stays put while those edges move, so its depth changes by that edge's shift.", "The level (0/−1) isn't given: a further hole may well be held like the one before it, but this method can't show how deeply. At the level (−1/−2) the hole is localised on a single Te (one with 5 Ca neighbours), though it is at the point of spreading. Its energy is taken from the orbital that it empties, in the distorted cell with that orbital filled, since r²SCAN would spread it out, and moves with the valence-band top from r²SCAN to HSE06. In our tests holes that spread this far over their neighbours came out 0.2 to 0.3 eV too deep in a cell of the usual size.", "At a charge of −2, its 6 nearest Te (at first 3.37 Å away) move about 0.1 Å inwards. At a charge of +2, one Te atom nearby moves 2.9 Å, into the empty site, and then has 4 Te at 3.05 to 3.12 Å. At a charge of −1 the defect has the localised hole. 41% of its orbital is on one Te, with 9% on another Te, 4.5 Å away. The first Te's 5 bonds to Ca, of 3.12 to 3.17 Å, lengthen by between 0.06 and 0.14 Å.", "At a charge of 0 it or the atoms near it can rearrange, but the best such structure that was found misses being stable by 0.31 eV where it comes nearest: one Te atom nearby moves 1.0 Å towards the site, and then has 1 Te at 2.86 Å and 3 Ca at 3.15 to 3.34 Å, while one other Te atom moves 1.0 Å towards the site.", "These energies put the crystal 25 meV per atom above its competing phases of other formulas, which is within the functional's error, so it is taken as level with them, which narrows the chemical potentials' range or fixes them.", "The following capture's numbers are only for information, and aren't settled, since the carrier is loosely trapped, and in GaN such a one's emission came out 0.8 eV too low. At a charge of −1 the defect can capture an electron from the conduction-band bottom, which frees 1.77 eV. The atoms then move, by 1.9 amu^½ Å in mass-weighted distance, and give 0.24 eV to phonons, so the emission peaks at 1.53 eV. Of that relaxation, 0.13 eV is the correction for the cell's size, mostly for the ions' polarisation beyond it. The motion and its forces are only those within the cell. By the forces that set off that motion, the phonons' mean energy is 22 meV, and so the Huang–Rhys factor is 11. That makes the band 0.17 eV wide at half its height in the cold, and 0.27 eV at 300 K. The two states' parabolas cross 2.4 eV up, which is the classical barrier to capture without light. Any error in HSE06's gap passes into these energies.", "These further numbers aren't settled. By r²SCAN+rVV10's own states, at +4, +3, +2, +1, 0 and −2, without the trapped one, (+2/−2) lies 0.35 eV above the valence-band top.", "Whether a charge more positive than 0 is stable isn't known, since that turns on an energy that this method can't give.", "These numbers aren't settled, and are only for information. The charges that came out stable are +2, −1 and −2. With the Fermi level at the valence-band top, the formation energy came out at 2.04 eV at a charge of +4, 2.30 eV at +1 and 2.32 eV or less at 0. A bound isn't a run's energy, but that of the next charge with a weakly bound carrier added. Counted from the valence-band top, the runs put the level (+2/−1) at 0.30 eV.", "With the Fermi level less than 0.83 eV below the conduction-band bottom its energy is below zero, so it would form until it had pushed the Fermi level back.", "At a charge of +2 it has in effect become Te on Ba's site beside a vacancy of Te. No barrier to that change was calculated, so a plain vacancy may persist, with other levels. Only the nearest neighbours are listed, so longer bonds may be left out."]}, "run_times": {"this_property": ["Our DFT code, r²SCAN single point, 2 runs (12 atoms): 14 s (3×3×3 k-mesh) and 36 s (96 k-points) on 4 vCPUs (AMD EPYC).", "Our DFT code, r²SCAN single point with band energies, 2 runs (12 atoms, 3×3×3 k-mesh): 14 s (bands at 52 k-points) and 16 s (bands at 80 k-points) on 16 vCPUs (AMD EPYC).", "Our DFT code, r²SCAN single point with band energies (12 atoms, 3×3×3 k-mesh, bands at 26 k-points): 26 s on 4 vCPUs (AMD EPYC).", "Our DFT code, HSE06 single point with band energies, 2 runs (12 atoms, 3×3×3 k-mesh): 2.3 min (bands at 1 k-point) and 3.0 min (bands at 3 k-points) on 16 vCPUs (Intel Xeon).", "Our DFT code, r²SCAN single point with band energies (12 atoms, 60 k-points, bands at 4 k-points): 8 s on 4 vCPUs (AMD EPYC).", "Our DFT code, r²SCAN DFPT Γ-point phonons, permittivity and Born charges with their ground state (12 atoms, 36 k-points, further k-points of its own for the field's response): 2.3 min on 16 vCPUs (Intel Xeon).", "pydefect, finite-size charge corrections, 35 runs: 1 to 4 s each on 4 vCPUs (AMD EPYC), summing to 72 s.", "Its runs, timed or not, include those on the perfect crystal, and any on an element, but not those behind its hull of competing phases."]}}